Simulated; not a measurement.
{"formula": "SrPb2O2Te", "space_group": "P2_1/m", "property": "relaxed structure and formation energy", "method": {"name": "r²SCAN+rVV10", "program": "dft"}, "notes": ["A learned potential took the relaxation's first steps, and DFT finished it. No distortion of lower symmetry was looked for, except any that an order of spins or orbitals brings, so the crystal may be unstable against one.", "The values with spin–orbit coupling rest on a further run, with no atom moved. All the others leave it out. In our tests on four compounds of Pb, formation energies lay 0.12 eV per atom below measured enthalpies on average without the coupling, and 0.03 below with it.", "The hull is built from a list of measured and predicted phases of these elements, in the same method. Most of those were relaxed by a learned potential and then loosely by DFT, which in a few left the potential's cell as it was.", "Without spin–orbit coupling, which lowers free atoms of Tl, Pb, Bi and Po, the cohesive energy is too high.", "A label such as Pb1 counts that element's sites, in the structure's order.", "Our list of phases has no other structure of this formula, so none was compared.", "Without spin–orbit coupling, the gap in r²SCAN+rVV10 of a compound of Pb, Bi or Po can be far wider than the real one, as it is in PbTe and Bi₂Te₃.", "With spin–orbit coupling a gap in r²SCAN+rVV10 is usually too narrow, so it needn't be nearer the real one than the gap without."], "values": {"formation_energy_eV_per_atom": -1.614, "energy_above_hull_meV_per_atom": 0, "cohesive_energy_eV_per_atom": 4.34, "band_gap_eV": 1.6, "gap_is_direct": false, "least_direct_gap_eV": 1.66, "density_g_per_cm3": 7.48, "volume_Å3_per_atom": 24.47, "magnetic_order": "none", "formation_energy_with_spin_orbit_eV_per_atom": -1.548, "band_gap_with_spin_orbit_eV": 1.4, "least_direct_gap_with_spin_orbit_eV": 1.45, "dimensions_of_bonding": 3, "is_polar": false, "nearest_neighbours_Å": {"Pb–O": 2.19, "Sr–O": 2.48, "Pb–Te": 3.06}, "neighbours": {"Sr": "4 O (2 at 2.48 and 2 at 2.51 Å), 3 Pb (1 at 3.51, 1 at 3.61 and 1 at 3.67 Å) and 3 Te (1 at 3.63 and 2 at 3.66 Å)", "Pb1": "2 O at 2.22 Å (84° apart) and 1 Te at 3.31 Å [PbO₂Te, with angles of 84 and 94°; 3 more Te at 3.77 Å]", "Pb2": "2 O at 2.19 Å (88° apart) and 1 Te at 3.06 Å [PbO₂Te trigonal pyramid]", "O": "2 Pb at 2.19 and 2.22 Å (119° apart) and 2 Sr at 2.48 and 2.51 Å", "Te": "2 Pb at 3.06 and 3.31 Å and 3 Sr (1 at 3.63 and 2 at 3.66 Å)"}, "shortest_distances_of_other_pairs_Å": {"Pb–Pb": 3.58, "Sr–Sr": 3.91}, "lowest_mixture_of_other_formulas": [{"formula": "PbO", "space_group": "P4/nmm", "share_of_atoms": 0.333, "formation_energy_eV_per_atom": -1.271, "structure_is_from": "the Materials Project"}, {"formula": "SrO", "space_group": "Fm-3m", "share_of_atoms": 0.333, "formation_energy_eV_per_atom": -3.043, "structure_is_from": "the Materials Project"}, {"formula": "PbTe", "space_group": "Fm-3m", "share_of_atoms": 0.333, "formation_energy_eV_per_atom": -0.489, "structure_is_from": "the Materials Project"}], "energy_above_that_mixture_meV_per_atom": -12}, "structure": {"cell": {"a": 7.066, "b": 6.018, "c": 7.171, "beta": 105.67}, "sites": [["Sr", "2e", 0.058, 0.25, 0.3502], ["Pb", "2e", 0.3113, 0.25, 0.8695], ["Pb", "2e", 0.5813, 0.25, 0.4104], ["O", "4f", 0.2123, 0.0039, 0.6324], ["Te", "2e", 0.7727, 0.25, 0.8469]], "relaxed_in": "r²SCAN+rVV10", "before_relaxation": {"source": "a calculated one from the Alexandria database", "space_group": "P2_1/m", "cell": {"a": 7.307, "b": 6.097, "c": 7.329, "beta": 104.91}, "sites": [["Sr", "2e", 0.057, 0.25, 0.3532], ["Pb", "2e", 0.307, 0.25, 0.8629], ["Pb", "2e", 0.5893, 0.25, 0.4131], ["O", "4f", 0.2055, 0.0036, 0.627], ["Te", "2e", 0.7539, 0.25, 0.8481]]}}, "notes_on_the_results": {"notes": ["Through its 4 O and 3 Te, Sr shares edges with 4 Sr and 4 Pb, and corners with 2 Sr and 6 Pb. Through its 2 O and 1 Te, Pb1 shares an edge with 1 Sr, and corners with 5 Sr and 3 Pb (Pb–O/Te–Pb 83 to 119°). Through its 2 O and 1 Te, Pb2 shares edges with 3 Sr, and corners with 1 Sr and 3 Pb (Pb–O/Te–Pb 83 to 119°).", "The formation energy is relative to fcc Sr (ferromagnetic in r²SCAN+rVV10, unlike the real metal; the moments lower that metal by about 8 meV per Sr atom), fcc Pb, O₂ molecules and trigonal Te.", "The relaxed crystal is itself among the listed phases, one from Alexandria.", "No moments survive from a start with parallel spins.", "The band gap is indirect, from a point near k = (0.01, 0.46, −0.01) to a point near k = (0.54, 0.13, −0.2). The least direct gap lies at a point near k = (0.5, 0.14, −0.5). Here k is in the reciprocal axes of the conventional cell."], "on_the_method": {"known_error": "On compounds with a large volume per atom in our tests, it missed measured formation enthalpies by 0.06 eV per atom and volumes by 1.7% on average. Its competing phases and elements may have used any of our builds. Put on one zero, their energies agreed within 0.13 meV per atom in nine of ten, but about one magnetic run in fifty ended in another state."}}, "run_times": {"relaxation_and_ground_state": ["The learned potential PET-MAD, first guess at the structure, which DFT may not use (12 atoms): 12 s on 4 vCPUs (AMD EPYC).", "r²SCAN+rVV10 single point, 2 runs (12 atoms): 10 s (24 k-points) and 27 s (36 k-points, spin-polarised) on 4 vCPUs (Intel Xeon).", "r²SCAN+rVV10 single point (12 atoms, 150 k-points): 16 s on 16 vCPUs (Intel Xeon).", "r²SCAN+rVV10 relaxation (12 atoms, 36 k-points, 8 steps): 18 s on 16 vCPUs (Intel Xeon).", "r²SCAN+rVV10 single point with band energies, 4 runs (12 atoms, 36 k-points): from 6 s (bands at 49 k-points) to 15 s (bands at 61 k-points) on 16 vCPUs, summing to 42 s.", "r²SCAN+rVV10+SOC single point with band energies, 2 runs (12 atoms, 24 k-points): 9 s (bands at 15 k-points) and 11 s (with a search for the band edges over many further k-points) on 16 vCPUs (AMD EPYC).", "Together these used 29 vCPU-minutes."]}}